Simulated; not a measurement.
{"material": "amorphous SiO₂/largely crystalline HfO₂ with an oxide layer of 75% In and 25% Ho", "family": "dipole layers between amorphous silica and largely crystalline hafnia", "design": {"dopant": "Ho", "codopant": "In", "share": 75}, "added_cations_1e14_per_cm2": {"Ho": 1.81, "In": 5.44}, "method": "Learned potentials made this structure. NEP89 quenched the two films, and PET-MAD relaxed them, and then, with every mass set to 25 u, melted the middle of the stack at 5000 K, held it at 3200 K for 4.5 ps, cooled it to 1400 K in 9 ps and then to 100 K, and relaxed it. r²SCAN in our DFT code at 500 eV (PAW, Γ point, dipole correction) then relaxed it for up to 12 steps, towards 0.12 eV/Å. Atoms tagged 0 stayed where the potentials put them, and those tagged 2 moved as one body. The undoped stacks' and crystalline oxides' values were calculated beforehand in our DFT code, with the same PAW files. A threshold shift is the vacuum step of a blank, which is the same stack with a layer of HfO₂, less this stack's. The learned potential is poor for open 4f shells, so it melted Y in place of Ho, and only the DFT relaxation tells the two apart. There Ho is trivalent, with its 4f electrons held in the core, so their levels are left out of the gap.", "check_against_measurements": "This method missed its check: for six elements, differences between mean shifts were 0.32 V off, where 0.25 was allowed and predicting no change gives 0.44. That supports a large change's direction, and not its size. The other quantities are unchecked. No measured shift was compared for Ho. No measured shift was compared for In.", "limits": "There is no silicon channel, gate metal or fixed charge, and the layer was put at the interface by hand. The potentials have no explicit long-range electrostatics. PET-MAD's energies favour large dipoles more than r²SCAN's do, so it probably exaggerates differences between layers. The slab's free faces can set its gap. The melt's height is fixed by an assumed volume for each oxide, which the added thickness mostly repeats.", "note": "This is one small glass. Its step scatters from glass to glass by 0.6 to 1.2 V, depending on the layer, so only the mean of many is a prediction. A state's shares are as our DFT code divides it among the atoms, and another division would give other shares.", "caution": "Some of these results are doubtful; see the notes after them.", "zero_of_the_shifts": "The blank only adds HfO₂ to HfO₂, which should shift nothing, yet its vacuum step lies 0.26 ± 0.05 V from that of the stack with no layer, for an unknown cause. So the zero of these shifts is unsure by about that much, and those from the blank were mostly more negative than the measured ones. This layer's mean shift is negative from the blank and positive from the stack with no layer, so the calculation doesn't show which way it moves a threshold.", "threshold_shift_of_all_cells_V": {"mean": -0.193, "standard_error": 0.067, "cells": 126, "mean_from_the_stack_with_no_layer": 0.059}, "r2SCAN": {"vacuum_step_hafnia_less_silica_eV": -2.147, "slab_gap_eV": 3.289, "highest_filled_state_shares": {"O": 0.95, "Si": 0.02, "Hf": 0.0, "In": 0.01, "Ho": 0.02}, "lowest_empty_state_shares": {"O": 0.57, "Si": 0.04, "Hf": 0.07, "In": 0.31, "Ho": 0.01}, "threshold_shift_V": 0.29, "largest_force_left_eV_per_angstrom": 0.072, "dopants": {"Ho": {"effective_coordination_number": 4.2, "oxygen_bond_angstrom": 2.196, "share_of_its_oxygens_on_Si": 0.33, "share_of_its_oxygens_on_Hf": 0.44}, "In": {"effective_coordination_number": 4.6, "oxygen_bond_angstrom": 2.098, "share_of_its_oxygens_on_Si": 0.42, "share_of_its_oxygens_on_Hf": 0.62}}, "Si_O_Si_bridges": 42, "oxygens_on_one_Si": 12, "O_O_bonds": 0}, "structure_from_the_learned_potentials": {"cell_angstrom": [10.5, 10.5, 29.0], "elements": "O O Si O Si O O O O O Si Si O O O O O O O Si O O Si O O O O O Si O O O O Si O Si O Si O O Si O O O Si O O O Si O Si Si Si Si Si O O O O O O O O O Si Si Si Si O Si O Si Hf O O O Hf Hf O O O O O O Hf Hf O O O O O O O O O O O O O O O Hf Hf O O Hf Hf O O Hf Hf O O O Hf O O Hf Hf Hf O Hf O O O O O Hf O O Hf Hf O Hf O O O O Hf Hf O O Hf Hf O O O In In In O O O In O O Ho O Ho O In O In O", "tags": "00010011011110000011101100110101000001010110010010111111110011111000000011221221212122212111122122222211211112222122112211212112221121111212111211111111111111111111", "positions_angstrom": [[3.497, 2.172, 6.296], [4.709, 10.22, 8.623], [0.591, 2.062, 8.658], [7.304, 2.484, 9.324], [2.102, 1.363, 6.306], [1.678, 7.81, 5.198], [0.848, 1.945, 10.257], [3.597, 4.838, 13.198], [9.574, 1.588, 8.314], [8.49, 0.416, 10.535], [7.242, 4.055, 9.642], [9.606, 5.005, 11.183], [6.436, 4.571, 10.977], [1.025, 2.388, 5.64], [9.637, 4.157, 6.389], [4.038, 8.484, 5.85], [7.383, 0.137, 8.265], [5.687, 0.768, 6.456], [4.882, 7.821, 10.853], [7.126, 4.357, 12.459], [9.969, 6.437, 10.53], [10.448, 8.305, 8.931], [4.641, 1.014, 9.655], [8.823, 4.278, 9.961], [1.365, 6.654, 7.578], [8.922, 6.267, 8.009], [8.219, 8.249, 10.043], [2.348, 7.886, 9.85], [2.509, 8.99, 5.956], [5.212, 8.195, 14.271], [2.26, 10.498, 5.43], [3.198, 0.933, 10.388], [4.19, 7.248, 8.226], [8.236, 1.189, 9.133], [9.948, 6.637, 5.663], [6.011, 10.142, 7.597], [7.526, 5.428, 5.969], [3.864, 7.158, 9.823], [5.747, 3.474, 6.37], [2.517, 7.26, 12.642], [4.978, 2.168, 6.91], [8.58, 5.064, 12.448], [0.455, 4.365, 11.698], [4.911, 2.234, 8.553], [9.001, 5.64, 6.517], [1.59, 0.581, 12.582], [5.216, 6.1, 6.33], [1.629, 1.094, 7.854], [2.013, 1.528, 11.302], [0.963, 3.523, 8.017], [3.764, 2.869, 16.231], [9.292, 7.262, 9.29], [6.104, 1.611, 12.463], [3.528, 3.251, 13.33], [8.059, 10.271, 13.798], [3.576, 5.631, 10.303], [6.279, 5.092, 13.624], [2.511, 2.854, 12.119], [6.573, 4.87, 8.423], [2.074, 9.091, 7.508], [6.021, 9.796, 17.677], [5.66, 1.119, 10.96], [7.282, 2.74, 12.519], [4.846, 2.359, 13.153], [8.842, 9.405, 11.075], [6.244, 4.941, 6.816], [4.938, 7.596, 6.858], [1.471, 7.997, 8.504], [6.199, 8.6, 7.13], [1.042, 6.544, 5.979], [1.518, 5.007, 5.696], [0.704, 3.779, 6.415], [9.786, 9.278, 19.628], [9.701, 10.353, 17.896], [6.318, 6.471, 21.987], [9.818, 3.948, 21.797], [6.318, 3.311, 19.781], [8.067, 5.356, 22.279], [8.063, 9.235, 23.733], [6.605, 0.467, 13.498], [6.318, 3.947, 21.795], [9.992, 5.201, 18.089], [2.817, 6.471, 21.989], [8.242, 5.699, 16.357], [4.567, 5.357, 22.279], [1.066, 0.108, 22.265], [8.07, 6.796, 23.799], [9.729, 2.593, 17.706], [9.816, 1.228, 21.979], [3.194, 7.491, 18.613], [8.041, 10.223, 20.174], [5.99, 7.169, 19.296], [0.87, 0.445, 15.965], [4.565, 9.236, 23.737], [4.567, 6.795, 23.802], [0.868, 7.903, 19.791], [6.314, 9.199, 21.784], [4.565, 3.982, 23.748], [9.817, 6.474, 21.977], [4.565, 1.54, 23.794], [9.817, 9.202, 21.782], [6.318, 7.946, 23.37], [4.5, 0.972, 18.246], [4.605, 10.024, 19.998], [2.817, 9.197, 21.783], [7.754, 6.199, 18.34], [9.817, 3.761, 19.668], [1.005, 10.397, 20.115], [4.478, 5.002, 20.092], [1.066, 5.356, 22.278], [9.817, 7.944, 23.364], [1.068, 3.982, 23.75], [1.066, 1.54, 23.796], [1.045, 2.59, 19.6], [2.817, 7.945, 23.37], [2.816, 1.223, 21.978], [8.018, 9.576, 15.376], [4.579, 5.967, 18.266], [9.817, 2.69, 23.377], [6.316, 2.689, 23.375], [2.929, 2.768, 14.803], [2.629, 9.12, 19.679], [8.066, 3.982, 23.752], [0.154, 3.46, 14.924], [2.815, 3.947, 21.794], [8.342, 8.069, 18.786], [4.335, 2.407, 19.728], [4.565, 0.107, 22.263], [1.062, 6.795, 23.799], [6.316, 1.223, 21.981], [10.247, 9.241, 15.982], [2.724, 3.714, 19.646], [8.066, 1.54, 23.798], [1.185, 6.459, 18.45], [2.738, 10.398, 18.162], [8.229, 5.304, 20.093], [1.087, 5.13, 20.168], [1.065, 9.235, 23.736], [9.459, 4.03, 16.303], [8.066, 0.11, 22.264], [8.197, 2.707, 19.974], [9.246, 0.807, 14.023], [6.452, 9.067, 19.587], [2.817, 2.689, 23.373], [6.355, 4.619, 18.265], [2.84, 2.516, 17.565], [0.291, 8.72, 14.281], [1.003, 1.223, 17.95], [0.636, 1.612, 14.231], [2.129, 5.423, 11.696], [4.838, 1.651, 16.361], [10.418, 9.348, 11.205], [0.469, 7.768, 17.092], [6.094, 8.615, 15.942], [4.473, 4.336, 16.356], [5.909, 6.691, 16.815], [4.734, 6.856, 12.774], [7.724, 3.063, 15.989], [7.919, 1.229, 17.22], [2.669, 5.081, 18.118], [6.416, 4.786, 15.708], [6.397, 1.65, 18.609], [1.286, 8.835, 12.523], [8.188, 9.211, 12.573]]}, "structure_after_r2SCAN": {"cell_angstrom": [10.5, 10.5, 29.0], "elements": "O O Si O Si O O O O O Si Si O O O O O O O Si O O Si O O O O O Si O O O O Si O Si O Si O O Si O O O Si O O O Si O Si Si Si Si Si O O O O O O O O O Si Si Si Si O Si O Si Hf O O O Hf Hf O O O O O O Hf Hf O O O O O O O O O O O O O O O Hf Hf O O Hf Hf O O Hf Hf O O O Hf O O Hf Hf Hf O Hf O O O O O Hf O O Hf Hf O Hf O O O O Hf Hf O O Hf Hf O O O In In In O O O In O O Ho O Ho O In O In O", "tags": "00010011011110000011101100110101000001010110010010111111110011111000000011221221212122212111122122222211211112222122112211212112221121111212111211111111111111111111", "positions_angstrom": [[3.497, 2.172, 6.296], [4.709, 10.22, 8.623], [0.591, 2.062, 8.658], [7.293, 2.47, 9.312], [2.102, 1.363, 6.306], [1.678, 7.81, 5.198], [0.801, 1.905, 10.246], [3.486, 4.74, 13.192], [9.574, 1.588, 8.314], [8.428, 0.427, 10.549], [7.235, 4.036, 9.612], [9.573, 4.997, 11.165], [6.396, 4.528, 10.925], [1.025, 2.388, 5.64], [9.637, 4.157, 6.389], [4.038, 8.484, 5.85], [7.383, 0.137, 8.265], [5.687, 0.768, 6.456], [4.878, 7.762, 10.828], [7.087, 4.333, 12.39], [9.943, 6.442, 10.536], [10.448, 8.305, 8.931], [4.614, 1.008, 9.632], [8.805, 4.278, 9.936], [1.365, 6.654, 7.578], [8.922, 6.267, 8.009], [8.187, 8.247, 9.971], [2.341, 7.87, 9.854], [2.509, 8.99, 5.956], [4.976, 8.259, 14.006], [2.26, 10.498, 5.43], [3.151, 0.83, 10.296], [4.19, 7.248, 8.226], [8.236, 1.189, 9.133], [9.948, 6.637, 5.663], [6.011, 10.142, 7.597], [7.526, 5.428, 5.969], [3.854, 7.119, 9.803], [5.747, 3.474, 6.37], [2.482, 7.117, 12.541], [4.978, 2.168, 6.91], [8.528, 5.064, 12.412], [0.399, 4.303, 11.664], [4.911, 2.234, 8.553], [9.001, 5.64, 6.517], [1.587, 0.486, 12.484], [5.216, 6.1, 6.33], [1.629, 1.094, 7.854], [1.995, 1.438, 11.218], [0.963, 3.523, 8.017], [3.534, 2.529, 15.994], [9.288, 7.261, 9.271], [6.066, 1.605, 12.451], [3.442, 3.154, 13.232], [7.897, 10.076, 13.763], [3.562, 5.578, 10.238], [6.177, 5.056, 13.502], [2.563, 2.792, 11.922], [6.573, 4.87, 8.423], [2.074, 9.091, 7.508], [5.786, 9.506, 17.46], [5.588, 1.137, 10.962], [7.262, 2.716, 12.493], [4.838, 2.368, 13.186], [8.773, 9.395, 11.02], [6.244, 4.941, 6.816], [4.938, 7.596, 6.858], [1.471, 7.997, 8.504], [6.199, 8.6, 7.13], [1.042, 6.544, 5.979], [1.518, 5.007, 5.696], [0.704, 3.779, 6.415], [9.583, 8.947, 19.28], [9.505, 10.102, 17.598], [6.102, 6.122, 21.654], [9.602, 3.599, 21.464], [6.132, 3.016, 19.427], [7.852, 5.007, 21.946], [7.847, 8.886, 23.4], [6.556, 0.44, 13.461], [6.102, 3.598, 21.462], [9.762, 4.93, 17.8], [2.601, 6.121, 21.655], [8.011, 5.436, 16.087], [4.351, 5.008, 21.946], [0.85, -0.241, 21.932], [7.854, 6.447, 23.466], [9.579, 2.325, 17.364], [9.6, 0.878, 21.646], [2.963, 7.187, 18.284], [7.843, 9.902, 19.848], [5.773, 6.84, 18.956], [0.868, 0.138, 15.744], [4.349, 8.887, 23.403], [4.351, 6.446, 23.469], [0.666, 7.576, 19.532], [6.098, 8.85, 21.45], [4.349, 3.633, 23.415], [9.601, 6.124, 21.644], [4.349, 1.191, 23.46], [9.602, 8.853, 21.448], [6.102, 7.596, 23.036], [4.341, 0.634, 17.968], [4.401, 9.703, 19.72], [2.601, 8.848, 21.449], [7.547, 5.894, 18.049], [9.62, 3.44, 19.338], [0.793, 10.077, 19.772], [4.253, 4.693, 19.751], [0.85, 5.007, 21.944], [9.602, 7.595, 23.031], [0.852, 3.633, 23.416], [0.85, 1.19, 23.462], [0.836, 2.28, 19.337], [2.601, 7.596, 23.037], [2.6, 0.874, 21.644], [7.776, 9.249, 15.233], [4.331, 5.668, 17.926], [9.601, 2.34, 23.044], [6.101, 2.34, 23.042], [2.686, 2.522, 14.572], [2.431, 8.795, 19.364], [7.85, 3.633, 23.418], [-0.032, 3.265, 14.618], [2.599, 3.597, 21.461], [8.109, 7.759, 18.497], [4.161, 2.098, 19.426], [4.349, -0.242, 21.93], [0.846, 6.446, 23.466], [6.1, 0.874, 21.648], [10.094, 9.04, 15.669], [2.526, 3.403, 19.312], [7.85, 1.191, 23.464], [0.958, 6.178, 18.147], [2.572, 10.082, 17.882], [7.982, 4.948, 19.776], [0.878, 4.814, 19.842], [0.85, 8.886, 23.402], [9.259, 3.784, 15.998], [7.851, -0.239, 21.931], [8.007, 2.373, 19.605], [9.163, 0.453, 14.256], [6.257, 8.721, 19.301], [2.601, 2.34, 23.04], [6.14, 4.337, 17.92], [2.61, 2.229, 17.326], [0.207, 8.409, 14.033], [0.827, 0.895, 17.721], [0.57, 1.402, 14.114], [2.108, 5.288, 11.604], [4.539, 1.266, 16.056], [10.344, 9.395, 11.184], [0.192, 7.561, 16.883], [5.835, 8.352, 15.727], [4.267, 3.975, 16.115], [5.589, 6.402, 16.452], [4.659, 6.742, 12.68], [7.546, 2.789, 15.699], [7.796, 0.963, 16.894], [2.425, 4.784, 17.784], [6.195, 4.459, 15.499], [6.21, 1.427, 18.188], [1.283, 8.688, 12.326], [8.071, 9.125, 12.477]]}, "notes_on_the_results": {"known_limit": "Where our DFT code holds a lanthanide's 4f shell in the core, it uses pslibrary's PAW files with an added f projector. That projector was set by agreement with VASP, so a repeat in VASP isn't wholly independent. "}, "run_times": ["melt and quench of 2 cells with the learned potential PET-MAD, 64 runs (164 atoms): 1,989 to 6,169 s each on 4 vCPUs (AMD EPYC, Intel Xeon).", "r²SCAN relaxation in our DFT code, 128 runs (164 atoms): 141 to 1,187 s each on 16 vCPUs (AMD EPYC, Intel Xeon).", "HSE06 single point in our DFT code, 4 runs (164 atoms): 423 to 1,317 s each on 16 vCPUs (AMD EPYC, Intel Xeon)."]}